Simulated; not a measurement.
{"formula": "GaRh3O6", "space_group": "P2/m", "property": "orbital make-up of the electronic states", "method": {"name": "r²SCAN, with Löwdin's projections of the states", "program": "our DFT code", "known_error": "In our tests on 61 crystals, our DFT code and VASP agreed within 0.05 eV on a centre and 1 point on a share nine times in ten, but another choice of orbitals often changes a share by 10 to 60% of itself, and typically moves a centre by 0.1 eV, or by 0.3 for an early metal's d and 0.7 for a metal's p."}, "notes": ["Our DFT code projects the states on free atoms' orbitals, made orthogonal by Löwdin's method, and our own script averages over energy, so counts and shares are approximate.", "A shell's centre is the mean energy of the middle 80% of its filled states, over all its element's atoms, and its marks are the means around their 10% and 90% points. Its count includes its share of the bonds, so a formally empty shell has one too.", "What a shell has below the lowest energy that is counted, as in the 2s bands of N, O and F, is left out, so its count can be short.", "Energies are from the Fermi level, and states are counted down to −12 eV, or −17 for Ga 4s. A shell may have gaps between its marks, so its centre is a mean and needn't be a level. Weight in a distant band can pull a mark far out, and the centre too.", "Densities of states are of both spins, and are converged to about 5%, except beside narrow peaks and in dips. Those at the Fermi level are averaged over about 0.1 eV, so beside a steep edge they take in its tail.", "The rest of the states lies in shells that aren't named, such as most elements' outer s, or in no orbital, as between the atoms. Most metals' empty p shells aren't projected on, so their neighbours' counts and shares take in part of that weight.", "The remaining notes are on the crystal's structure and ground state.", "Without a U, r²SCAN can turn an insulating oxide or halide with moments into a metal.", "r²SCAN can give a metal moments that are too large, or that the real one lacks, and can choose the wrong order."], "caution": "The crystal's structure or ground state is in some doubt; see the notes after the results.", "values": {"filled_shells": {"Ga 4s": {"electrons_per_atom": 0.6, "centre_eV": -6.85, "lower_mark_eV": -8.4, "upper_mark_eV": -2.1}, "Ga 4p": {"electrons_per_atom": 0.7, "centre_eV": -5.5, "lower_mark_eV": -7.5, "upper_mark_eV": -2.0}, "Rh 4d": {"electrons_per_atom": 7.3, "centre_eV": -2.78, "lower_mark_eV": -7.2, "upper_mark_eV": -0.7}, "O 2p": {"electrons_per_atom": 4.8, "centre_eV": -5.07, "lower_mark_eV": -7.7, "upper_mark_eV": -2.0}}, "states_at_the_fermi_level_per_eV_per_atom": 0.2, "mean_states_per_eV_per_atom_in_ranges_from_the_fermi_level": {"−1.5 to 0 eV": 0.77, "−0.3 to 0 eV": 0.22, "0 to 0.3 eV": 0.2, "0 to 1.5 eV": 0.22}, "shares_at_the_fermi_level_percent": {"Rh 4d": 61, "O 2p": 32, "Ga 4s": 1, "Ga 4p": 1, "the rest": 5}, "states_at_the_fermi_level_per_eV_per_atom_of_its_element": {"Ga 4s": 0.024, "Ga 4p": 0.019, "Rh 4d": 0.4, "O 2p": 0.1}}, "structure": {"cell": {"a": 5.976, "b": 3.067, "c": 6.208, "beta": 108.6}, "sites": [["Ga", "1a", 0, 0, 0], ["Rh", "1e", 0.5, 0.5, 0], ["Rh", "1f", 0, 0.5, 0.5], ["Rh", "1g", 0.5, 0, 0.5], ["O", "2m", 0.1915, 0, 0.4945], ["O", "2m", 0.3842, 0, 0.1582], ["O", "2n", 0.1178, 0.5, 0.8491]], "relaxed_in": "r²SCAN", "starting_structure": "a calculated one from the Alexandria database"}, "ground_state": {"method": "r²SCAN", "program": "our DFT code", "energy_above_hull_meV_per_atom": 87, "magnetic_order": "antiferromagnetic", "kind_of_order_is_decided_in_this_method": false}, "notes_on_the_results": {"notes": ["Within 1.5 eV of the Fermi level the density of states, per eV and atom and averaged over about 0.1 eV, is highest (1.29) at −1.15 eV. It stays above half of that from −2.03 to −0.58 eV, which reaches beyond those 1.5 eV. Within 1.5 eV of the Fermi level it is lowest (0.096) at +0.90 eV.", "The remaining notes are on the crystal's structure and ground state.", "The crystal's relaxation began in space group Cmmm with 10 atoms in the primitive cell, and didn't keep that symmetry.", "The magnetic order is undecided, since the lowest states are too close to rank with confidence."]}, "run_times": {"this_property": ["Our DFT code, r²SCAN single point with density of states (20 atoms, 216 k-points, 1,386-point k-mesh for the density of states, spin-polarised): 2.0 min on 16 vCPUs (AMD EPYC)."]}}